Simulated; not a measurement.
{"material": "Au(111) on SrO(001) (rock salt structure)", "family": "metal films on oxides and halides", "design": {"metal": "Au(111)", "substrate": "SrO(001)"}, "interface": "Au(111) on SrO(001) (rock salt structure)", "metal_structure": "fcc", "model": "A clean film on a clean face, at 0 K. It is strained to a common cell with at least six of its atoms to a layer, and never to a smaller one or a multiple of that, even where the two lattices match, so it usually meets the face at many different sites. The work of adhesion is the work to part them, or twice the metal's surface energy if that is less. The contact angle follows from it by the Young–Dupré equation.", "method": "r²SCAN+rVV10 with PAW at 450 eV, in the DFT code. The learned potential PET-MAD searched for the face's reconstruction and the film's placing, and DFT relaxed the lowest that it found, with the ceramic's lower half held and the film's outer layers rigid. There is no dipole correction. Each material's crystal and surface energy, and an insulator's band edges, were calculated once beforehand, and aren't among this design's timed runs.", "check_against_measurements": {"summary": "The work of adhesion was compared with published wetting, mostly read at second hand (Harding 1970, Ogino 1973, Li 1992, Gladkikh 2015, and others). Nearly all is of liquid drops, whose works were divided by 0.78, the median ratio of the liquids' measured tensions to the calculated surface energies. On 46 pairs, changes were 0.73 J/m² off, against 0.84 for predicting none, but changes of substrate alone were no better than predicting none, and Fe, Co and Ni on silica came out about 1 J/m² too low. So the least change is supported only for a change of metal. A single contact angle, fitted to all pairs, does better, at 0.60. Pairs that reacted in the laboratory were left out, though some are allowed here, such as Ti on MgO. The angle was not scored, and the height and the barrier are unchecked. Three pairs that were found later, on Y₂O₃ and BaTiO₃, were missed by 0.4 to 0.6 J/m², and leave those figures nearly as they are. Only 16 of the listed crystals were compared, so the rest are unchecked, as are films of Sb, Bi and compounds.", "properties": {"work of adhesion": {"bar": "missed, with an error in a change of 0.73 J/m² where at most 0.45 was allowed, and 73% of signs right where 80% were needed", "least_change_taken_as_resolved": "0.8 J/m²"}}, "failed": {"a work of adhesion's change between two substrates": "an error in a change of 0.68 J/m², against a bar of 0.45 and 0.60 for predicting no change"}}, "work_of_adhesion_J_per_m2": 0.86, "work_to_part_J_per_m2": 0.86, "work_to_part_before_sides_relax_J_per_m2": 0.97, "work_to_part_by_PET_MAD_J_per_m2": 0.44, "contact_angle_degrees": 107, "metal_surface_energy_J_per_m2": 1.22, "ceramic_surface_energy_mean_of_both_faces_J_per_m2": 0.76, "first_layer_above_highest_ceramic_atom_angstrom": 2.88, "first_layer_to_nearest_ceramic_atom": {"Au–O": {"least_angstrom": 2.57, "mean_angstrom": 3.31}, "Au–Sr": {"least_angstrom": 3.1, "mean_angstrom": 3.27}}, "in_the_top_angstrom_of_a_cell_of_the_bare_face": "1 Sr and 1 O", "area_angstrom2": 66.1, "film_principal_strains": [0.0236, -0.015], "angle_as_laid_between_film_shortest_in_plane_bond_and_face_shortest_repeat_degrees": 15.9, "k_mesh": [5, 2, 1], "electron_barrier_with_HSE06_edges_eV": 3.16, "ceramic_HSE06_gap_on_its_mesh_eV": 4.79, "barrier_range_over_the_middle_atoms_eV": 0.36, "barrier_definition": "The bulk's HSE06 conduction edge, lined up on the electrostatic potential at the slab's middle atoms, less the slab's r²SCAN+rVV10 Fermi level. The range is the span of those atoms' line-ups. That span is between single sites of a thin, relaxed slab, and isn't the mean's error. In 173 test designs the innermost atoms alone moved the mean by at most about 0.25 eV.", "bulk_HSE06_and_r2SCAN_edges_seconds_on_16_CPUs": 6, "structure_relaxed_by_PET_MAD": {"cell_angstrom": [[3.635, 3.635, 0.0], [-7.269, 10.904, 0.0], [0.0, 0.0, 29.089]], "elements": ["O", "O", "O", "O", "O", "Sr", "Sr", "Sr", "Sr", "Sr", "O", "O", "O", "O", "O", "Sr", "Sr", "Sr", "Sr", "Sr", "O", "O", "O", "O", "O", "Sr", "Sr", "Sr", "Sr", "Sr", "O", "O", "O", "O", "O", "Sr", "Sr", "Sr", "Sr", "Sr", "Au", "Au", "Au", "Au", "Au", "Au", "Au", "Au", "Au", "Au", "Au", "Au", "Au", "Au", "Au", "Au", "Au", "Au", "Au", "Au", "Au", "Au", "Au", "Au", "Au", "Au", "Au", "Au", "Au", "Au", "Au", "Au", "Au", "Au", "Au", "Au"], "positions_angstrom": [[-1.817, 9.086, 5.555], [-5.452, 9.086, 5.555], [-5.452, 12.721, 5.555], [1.817, 5.451, 5.555], [-1.817, 5.451, 5.555], [-3.635, 7.269, 5.5], [-3.635, 10.904, 5.5], [-3.635, 14.538, 5.5], [-0.0, 3.634, 5.5], [-0.0, 7.269, 5.5], [-3.635, 7.27, 8.036], [-3.635, 10.904, 8.036], [0.0, 0.0, 8.036], [-0.0, 3.635, 8.036], [0.0, 7.27, 8.036], [-1.817, 9.087, 8.036], [-5.452, 9.087, 8.036], [1.817, 1.817, 8.036], [1.817, 5.452, 8.036], [-1.817, 5.452, 8.036], [-1.813, 9.086, 10.623], [-5.452, 9.09, 10.626], [1.819, 1.818, 10.626], [1.821, 5.451, 10.634], [-1.815, 5.451, 10.625], [-3.635, 7.269, 10.644], [-3.634, 10.903, 10.643], [-0.001, -0.001, 10.653], [-0.001, 3.635, 10.647], [-0.0, 7.268, 10.651], [-3.625, 7.264, 13.094], [-3.635, 10.908, 13.092], [-7.262, 10.899, 13.125], [0.006, 3.632, 13.098], [-0.002, 7.275, 13.117], [-1.816, 9.086, 13.256], [-5.45, 9.084, 13.259], [-5.447, 12.718, 13.25], [1.819, 5.453, 13.273], [-1.818, 5.456, 13.257], [-1.519, 12.358, 16.474], [1.305, 13.166, 16.46], [0.485, 10.34, 16.322], [-3.552, 14.373, 16.228], [-0.706, 15.171, 16.337], [-5.562, 16.396, 16.49], [-2.744, 17.205, 16.383], [-3.943, 22.033, 16.256], [-4.748, 19.212, 16.415], [-0.33, 13.571, 18.853], [-1.128, 10.729, 18.849], [1.688, 11.51, 18.79], [-2.37, 15.549, 18.762], [0.449, 16.39, 18.796], [-4.359, 17.602, 18.856], [-1.536, 18.383, 18.817], [-6.418, 19.601, 18.773], [-3.575, 20.432, 18.831], [0.855, 14.757, 21.222], [0.047, 11.93, 21.222], [-0.76, 9.103, 21.222], [-1.164, 16.777, 21.222], [-1.972, 13.95, 21.222], [-3.184, 18.796, 21.222], [-3.991, 15.969, 21.222], [-5.203, 20.815, 21.222], [-6.011, 17.988, 21.222], [-1.568, 12.334, 23.589], [1.259, 13.142, 23.589], [0.451, 10.315, 23.589], [-3.587, 14.354, 23.589], [-0.76, 15.161, 23.589], [-5.607, 16.373, 23.589], [-2.78, 17.181, 23.589], [-3.991, 22.027, 23.589], [-4.799, 19.2, 23.589]]}, "structure_relaxed_by_DFT": {"cell_angstrom": [[3.635, 3.635, 0.0], [-7.269, 10.904, 0.0], [0.0, 0.0, 29.089]], "elements": ["O", "O", "O", "O", "O", "Sr", "Sr", "Sr", "Sr", "Sr", "O", "O", "O", "O", "O", "Sr", "Sr", "Sr", "Sr", "Sr", "O", "O", "O", "O", "O", "Sr", "Sr", "Sr", "Sr", "Sr", "O", "O", "O", "O", "O", "Sr", "Sr", "Sr", "Sr", "Sr", "Au", "Au", "Au", "Au", "Au", "Au", "Au", "Au", "Au", "Au", "Au", "Au", "Au", "Au", "Au", "Au", "Au", "Au", "Au", "Au", "Au", "Au", "Au", "Au", "Au", "Au", "Au", "Au", "Au", "Au", "Au", "Au", "Au", "Au", "Au", "Au"], "positions_angstrom": [[-1.817, 9.086, 5.555], [-5.452, 9.086, 5.555], [-5.452, 12.721, 5.555], [1.817, 5.451, 5.555], [-1.817, 5.451, 5.555], [-3.635, 7.269, 5.5], [-3.635, 10.904, 5.5], [-3.635, 14.538, 5.5], [-0.0, 3.634, 5.5], [-0.0, 7.269, 5.5], [-3.635, 7.27, 8.036], [-3.635, 10.904, 8.036], [0.0, 0.0, 8.036], [0.0, 3.635, 8.036], [0.0, 7.27, 8.036], [-1.817, 9.087, 8.036], [-5.452, 9.087, 8.036], [1.817, 1.817, 8.036], [1.817, 5.452, 8.036], [-1.817, 5.452, 8.036], [-1.812, 9.08, 10.671], [-5.463, 9.096, 10.677], [1.817, 1.816, 10.673], [1.818, 5.449, 10.681], [-1.824, 5.457, 10.67], [-3.636, 7.269, 10.622], [-3.636, 10.905, 10.619], [-0.001, 0.0, 10.638], [-0.002, 3.636, 10.617], [-0.003, 7.271, 10.632], [-3.622, 7.252, 13.122], [-3.654, 10.919, 13.09], [-7.268, 10.898, 13.238], [-0.001, 3.63, 13.068], [-0.021, 7.284, 13.189], [-1.831, 9.098, 13.212], [-5.442, 9.074, 13.221], [-5.457, 12.724, 13.209], [1.807, 5.459, 13.229], [-1.818, 5.449, 13.209], [-1.513, 12.436, 16.312], [1.327, 13.224, 16.282], [0.489, 10.43, 16.002], [-3.524, 14.465, 15.801], [-0.667, 15.238, 16.086], [-5.539, 16.458, 16.328], [-2.725, 17.287, 16.171], [-3.902, 22.099, 15.883], [-4.728, 19.289, 16.232], [-0.326, 13.601, 18.592], [-1.119, 10.752, 18.579], [1.681, 11.502, 18.491], [-2.396, 15.54, 18.439], [0.422, 16.41, 18.52], [-4.352, 17.632, 18.596], [-1.53, 18.392, 18.543], [-6.454, 19.612, 18.462], [-3.581, 20.462, 18.566], [0.86, 14.716, 20.879], [0.052, 11.889, 20.879], [-0.755, 9.062, 20.879], [-1.159, 16.736, 20.879], [-1.967, 13.909, 20.879], [-3.178, 18.755, 20.879], [-3.986, 15.928, 20.879], [-5.198, 20.774, 20.879], [-6.005, 17.947, 20.879], [-1.563, 12.293, 23.247], [1.264, 13.101, 23.247], [0.456, 10.274, 23.247], [-3.582, 14.312, 23.247], [-0.755, 15.12, 23.247], [-5.602, 16.332, 23.247], [-2.774, 17.14, 23.247], [-3.986, 21.986, 23.247], [-4.794, 19.159, 23.247]]}, "run_times": ["search of a film's placings with PET-MAD (76 atoms): 45 s on 16 vCPUs (AMD EPYC).", "r²SCAN+rVV10 relaxation of a slab, 5 runs (36 to 76 atoms): 26 to 632 s each on 16 vCPUs (AMD EPYC, Intel Xeon).", "r²SCAN+rVV10 levels of a slab (76 atoms): 61 s on 16 vCPUs (AMD EPYC)."]}